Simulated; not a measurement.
{"formula": "TiFe4Ga", "space_group": "F-43m", "property": "magnetic moments under pressure", "method": {"name": "r²SCAN, from cells of slightly less and more volume with the shape and atoms relaxed, at 0 K", "program": "dft", "known_error": "In our tests of r²SCAN on three strongly magnetic metals, the net moment's fall with pressure was within 12% of the measured one in two of them, but three times too small in YFe₂, and in 29 crystals whose d ln m/d ln V was 1 or more, another meta-GGA found no magnetic order in half, and typically differed by a factor of two in the rest."}, "notes": ["The remaining notes are on the crystal's structure and ground state.", "r²SCAN puts the magnetic metals Cr, Fe and Co too low in energy beside many of their compounds, so one that has been made can seem unstable, most of all where that element is among its competing phases.", "r²SCAN can give a metal moments that are too large, or that the real one lacks, and can choose the wrong order."], "values": {"log_moment_slope_with_log_volume": 1.3, "hydrostatic_bulk_modulus_GPa": 144}, "structure": {"cell": {"a": 6.741}, "sites": [["Ti", "4a", 0, 0, 0], ["Fe", "16e", 0.6244, 0.6244, 0.6244], ["Ga", "4c", 0.25, 0.25, 0.25]], "relaxed_in": "r²SCAN", "starting_structure": "a calculated one from the Alexandria database"}, "ground_state": {"method": "r²SCAN", "program": "dft", "energy_above_hull_meV_per_atom": 76, "magnetic_order": "ferrimagnetic"}, "notes_on_the_results": {"notes": ["With 2% less and more volume (steps of 0.02 in ln V), and the shape and atoms relaxed, in the same magnetic order, the pressure changes by +3.09 and −2.68 GPa, which is a bulk modulus of 144 GPa.", "The integral of the spin density's size, which is 1.91 μB per atom, changes by −2.50% when squeezed and by +2.69% when stretched, so d ln m/d ln V is 1.30. The net moment changes by −0.095 and +0.120 μB per formula unit."]}, "run_times": {"this_property": ["r²SCAN relaxation in a fixed cell, 3 runs (6 atoms, 11×11×11 k-mesh, spin-polarised): from 6 s (1 step) to 10 s (3 steps) on 16 vCPUs (AMD EPYC), summing to 25 s."]}}